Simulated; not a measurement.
{"formula": "Sr2Ag3Zn4Ga", "space_group": "P-4m2", "property": "electric field gradients and quadrupole couplings", "method": {"name": "r²SCAN", "program": "dft", "known_error": "In our tests on 74 crystals, 83 quadrupole couplings of various elements lay typically 10% from the measured ones, and within 25% four times in five, though small ones can be far off."}, "notes": ["The gradients are for atoms at rest. Vzz is the tensor's principal value of largest size. A coupling is the size of eQVzz/h, for the isotope's tabulated quadrupole moment Q (Stone, IAEA, INDC(NDS)-0833, 2021). A site's number counts its element's sites in the structure's order."], "caution": "Some of these results are doubtful; see the notes after them.", "structure": {"cell": {"a": 4.455, "c": 10.782}, "sites": [["Sr", "2g", 0, 0.5, 0.2462], ["Ag", "1a", 0, 0, 0], ["Ag", "2g", 0, 0.5, 0.6311], ["Zn", "1c", 0.5, 0.5, 0.5], ["Zn", "1d", 0, 0, 0.5], ["Zn", "2g", 0, 0.5, 0.8738], ["Ga", "1b", 0.5, 0.5, 0]], "relaxed_in": "r²SCAN", "starting_structure": "a calculated one from the Alexandria database"}, "values": {"sites": {"Sr": {"Vzz_1e21_V_per_m2": 1.57, "asymmetry": 0.21, "isotope": "87Sr", "quadrupole_coupling_size_MHz": 11.6, "highest_NQR_line_MHz": 1.92}, "Ag1": {"Vzz_1e21_V_per_m2": 5.74, "asymmetry": 0.0}, "Ag2": {"Vzz_1e21_V_per_m2": -4.0, "asymmetry": 0.26}, "Zn1": {"Vzz_1e21_V_per_m2": 0.82, "asymmetry": 0.0, "isotope": "67Zn", "quadrupole_coupling_size_MHz": 2.42, "highest_NQR_line_MHz": 0.726}, "Zn2": {"Vzz_1e21_V_per_m2": null}, "Zn3": {"Vzz_1e21_V_per_m2": 1.96, "asymmetry": 0.37, "isotope": "67Zn", "quadrupole_coupling_size_MHz": 5.78, "highest_NQR_line_MHz": 1.69}, "Ga": {"Vzz_1e21_V_per_m2": -2.91, "asymmetry": 0.0, "Vzz_axis": "along c", "isotope": "69Ga", "quadrupole_coupling_size_MHz": 12.0, "highest_NQR_line_MHz": 6.02}}}, "ground_state": {"method": "r²SCAN", "program": "dft", "energy_above_hull_meV_per_atom": 53, "magnetic_order": "none"}, "notes_on_the_results": {"notes": ["In 10²¹ V/m², Vzz comes out as +0.27 (asymmetry 0.00) at Zn2. That isn't given as a value, since it changes much with the k-points.", "At Ga, a coarser mesh of k-points changes the gradient by 13%.", "By Löwdin's projections, Ga's p orbital along the axis of Vzz holds 1.05 electrons, and the two across it 1.01 each on average. These counts move charge from anions to cations, so they compare only between sites with like neighbours, and to about 0.03 electron. In our tests an imbalance of under 0.2 electron followed the gradient poorly.", "At Sr, Ag1, Ag2, Zn1 and Zn3, a coarser mesh of k-points may change the gradient by up to a quarter, or by 0.04 × 10²¹ V/m² where it is small."]}, "run_times": {"this_property": ["r²SCAN single point with electric field gradients (10 atoms, 1,960 k-points): 35 s on 16 vCPUs (AMD EPYC).", "r²SCAN single point with electric field gradients (10 atoms, 800 k-points): 59 s on 4 vCPUs (AMD EPYC).", "r²SCAN single point (10 atoms, 384 k-points): 46 s on 4 vCPUs (AMD EPYC).", "Together these used 16 vCPU-minutes."]}}